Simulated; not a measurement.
{"molecule": "AlMe2(AsH3)", "what": "The cross section and rate for the ionisation of (arsine)dimethylaluminium by electrons, with its polarisability, in the gas", "formula": "C2H9AlAs", "ligands": {"Me": "methyl", "AsH3": "arsine"}, "about": "Each species is calculated as one molecule in vacuum, in its lowest form found. Molecules are chosen to fill series, and some have never been made.", "series": ["The ions of MMe2(AsH3), in the gas", "The ions of Al(AsH3)X2, in the gas", "The ions of AlMe2L (L neutral), in the gas", "The ions of AlMeₙ(AsH3), in the gas"], "method": {"structure": "The lowest form found of the neutral, a doublet, from starts that the learned potential OrbMol-v2 proposed. It was relaxed in ωB97X-D3(BJ), in PySCF.", "cross_section": "The binary-encounter-Bethe (BEB) model of Kim and Rudd (Phys. Rev. A 50, 3954), a formula with no fitted constant, on the binding and kinetic energies of Hartree–Fock orbitals from PySCF 2.15.1. Those are in def2-TZVP. The level with the largest share (96%) of the orbital that ωB97X-D3(BJ)'s ion lacks is moved to ωB97M-V's vertical ionisation energy, as is any that lies above that, and the others keep Hartree–Fock's energies, which are often too deep. The rates depend strongly on those levels, so they're rougher than the peak. It's the total over all the ions that a collision gives, but leaves out excitation followed by autoionisation. Orbitals of like energies are listed together. Atoms beyond Ne have that basis uncontracted, and SBKJC core potentials, after Huo and Kim (Chem. Phys. Lett. 319, 576). Ionisation from those cores is left out.", "on_G₀W₀'s_levels": "The same sum, on ωB97X-D3(BJ)'s orbitals in that basis, with their binding energies from PySCF's G₀W₀ (density-fitted, by analytic continuation), and with no level moved. Each estimates a band of the photoelectron spectrum, without spin–orbit coupling, though beyond about 20 eV a real band often breaks up into satellites. Levels that DFT puts deeper than 40 eV only keep DFT's energies, and are marked so. A level's make-up is Löwdin's, in the free atoms' orbitals. Each spin has levels of its own, which only roughly stand for the ion's multiplets.", "dipole_and_polarisability": "ωB97M-V without its VV10 term, in PySCF, with all electrons in x2c-TZVPPall and diffuse functions. The polarisability is the electronic part alone, from the dipole in small static fields."}, "checks_against_measurements": ["On 13 measured peak cross sections of main-group molecules (etchants, CO2 and halides of Si, Ga, Ge and Sn), BEB on Hartree–Fock's levels is off by a mean of 1.54 Å² (20.6%), and it misses the limits that were set beforehand (20% in values, 50% in their differences, and 85% of those with the right sign). Its mean signed error is -9.8%, and its largest is 3.71 Å². Its differences between related molecules are 38% off, and 10 of the 11 that are clearly not zero have the right sign. On those 13, BEB on G₀W₀'s levels is off by 22.7%, and misses the limits too. On 7 more (alcohols, oxides of nitrogen and C2H2), which are too few to judge, the two are off by 12.5% and 20.6%, or 16.1% and 19.5% with a rough value for SiMe4.", "The rates, and the cross sections away from the peak, aren't checked.", "On 240 measured photoelectron bands up to 20 eV, of 50 small closed-shell molecules with no metal (matched in order), G₀W₀ is off by a mean of 0.24 eV (1.6%) and at most 1.0 eV, which passes the limit of 3% that was set beforehand. On 58 measured first bands of closed shells, many with heavy atoms, G₀W₀ is off by a mean of 0.15 eV (1.3%) and at most 0.5 eV, which passes the limit of 3% that was set beforehand. Radicals' aren't checked.", "On 16 measured polarisabilities (of hydrides, halides, three metallocenes and OsO4), ωB97M-V is off by a mean of 0.31 Å³ (3.6%), which passes the limit of 6% that was set beforehand, as do its trends. It had no case like this one, so this counts as unchecked."], "vertical_ionisation_energy_eV": {"ωB97M-V": 5.95, "PBE0-D3(BJ)": 6.16, "r²SCAN-D4": 6.23, "B2GP-PLYP-D3(BJ)": 6.05, "CCSD(T)": 6.1}, "Hartree–Fock_orbitals_[binding_eV,kinetic_eV,electrons]": [[6.7, 12.3, 1, "moved to the ionisation energy"], [10.1, 26.6, 1], [10.4, 26.9, 1], [10.9, 19.9, 1], [11.1, 19.7, 1], [13.5, 17.5, 1], [13.9, 25.0, 4], [14.2, 20.8, 2], [14.3, 23.5, 2], [14.5, 18.0, 1], [14.8, 15.0, 4], [24.1, 13.8, 2], [24.2, 32.4, 2], [24.6, 26.9, 2], [304.1, 435.9, 4]], "BEB_cross_section_Å²": {"8 eV": 0.818, "10 eV": 1.47, "12 eV": 2.32, "15 eV": 3.93, "20 eV": 7.65, "30 eV": 12.1, "50 eV": 15.0, "70 eV": 15.0, "100 eV": 14.0, "200 eV": 10.4, "500 eV": 5.82, "1000 eV": 3.45}, "its_peak": {"eV": 60, "Å²": 15.2}, "BEB_rate_coefficient_for_Maxwellian_electrons_m³_per_s": {"kT = 2 eV": {"value": 1.9e-15, "with_the_methods'_highest_and_lowest_ionisation_energies": [1.6e-15, 1.9e-15]}, "kT = 3 eV": {"value": 8.1e-15, "with_the_methods'_highest_and_lowest_ionisation_energies": [7.2e-15, 8.1e-15]}, "kT = 5 eV": {"value": 3.4e-14, "with_the_methods'_highest_and_lowest_ionisation_energies": [3.2e-14, 3.4e-14]}, "kT = 10 eV": {"value": 1.3e-13, "with_the_methods'_highest_and_lowest_ionisation_energies": [1.3e-13, 1.3e-13]}}, "on_G₀W₀'s_levels": {"G₀W₀_levels_[binding_eV,kinetic_eV,electrons,make-up]": [[6.3, 13.0, 1, "54% Al 3p, 21% Al 3s"], [9.5, 27.2, 1, "76% C 2p"], [9.8, 27.5, 1, "76% C 2p"], [10.5, 20.3, 2, "36% C 2p, 33% As 4p"], [12.9, 20.0, 1, "47% C 2p, 23% H 1s"], [13.2, 25.6, 4, "57% C 2p, 39% H 1s"], [13.4, 23.3, 2, "56% C 2p, 34% H 1s"], [13.5, 18.6, 1, "41% C 2p, 23% H 1s"], [13.5, 24.1, 1, "56% C 2p, 38% H 1s"], [13.6, 16.2, 1, "32% C 2p, 28% As 4p"], [14.0, 14.9, 4, "49% H 1s, 44% As 4p"], [21.3, 32.0, 4, "50% C 2s, 39% H 1s"], [21.7, 10.8, 2, "56% As 4s, 32% H 1s"], [278.3, 435.5, 4, "99% C 1s", "DFT's"]], "BEB_cross_section_Å²": {"8 eV": 0.554, "10 eV": 1.19, "12 eV": 2.18, "15 eV": 4.31, "20 eV": 8.34, "30 eV": 13.3, "50 eV": 16.2, "70 eV": 16.2, "100 eV": 15.0, "200 eV": 11.1, "500 eV": 6.2, "1000 eV": 3.67}, "its_peak": {"eV": 59, "Å²": 16.4}, "BEB_rate_coefficient_for_Maxwellian_electrons_m³_per_s": {"kT = 2 eV": 1.6e-15, "kT = 3 eV": 7.6e-15, "kT = 5 eV": 3.5e-14, "kT = 10 eV": 1.4e-13}, "agreement": "Its first level, at 6.34 eV, is 7% above ωB97M-V's vertical ionisation energy. Its peak is 8% above that on Hartree–Fock's levels, and its rate at kT = 3 eV is 6% below theirs."}, "in_ωB97M-V": {"dipole_moment_D": 2.74, "mean_polarisability_Å³": 17.1}, "atoms_in_ωB97X-D3(BJ)_Å": "Al 0.000 0.000 0.000; C 0.971 -0.366 1.683; H 0.962 0.512 2.354; H 0.565 -1.224 2.243; H 2.031 -0.596 1.473; C 0.228 1.760 -0.871; H 1.194 1.802 -1.405; H 0.236 2.580 -0.130; H -0.555 1.983 -1.615; As -2.437 0.222 0.898; H -3.483 0.380 -0.173; H -2.981 -1.033 1.528; H -3.039 1.204 1.889", "run_times": ["ωB97X-D3(BJ) relaxations of a neutral species, with its vibrations, and its single points in four functionals and with spin–orbit coupling, and its ions at that structure, its Hartree–Fock orbitals and its dipole in small fields, in PySCF (13 atoms): 823 s on 4 vCPUs (AMD EPYC).", "ωB97X-D3(BJ) single points of a neutral and its cation, with the neutral's Hartree–Fock orbitals and G0W0 levels, in PySCF (13 atoms): 104 s on 4 vCPUs (AMD EPYC)."]}